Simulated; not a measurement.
{"formula": "NdIrH6", "space_group": "R-3m", "property": "electric field gradients and quadrupole couplings", "method": {"name": "r²SCAN", "program": "our DFT code", "known_error": "In our tests on 74 crystals, 83 quadrupole couplings of various elements lay typically 10% from the measured ones, and within 25% four times in five, though small ones can be far off."}, "notes": ["The gradients are for atoms at rest. Vzz is the tensor's principal value of largest size. A coupling is the size of eQVzz/h, for the isotope's tabulated quadrupole moment Q (Stone, IAEA, INDC(NDS)-0833, 2021). The gradients are calculated with harder PAW data than usual, which can change the gradients at elements other than Ir by about a tenth.", "Spin–orbit coupling is left out, which can move the gradients at and beside Ir. In our tests it moved some heavy elements' by next to nothing, and Bi's in Bi₂Se₃ by over half.", "The gradient at Ir is less sure than the known error says. In our repeats of gradients over 0.3 × 10²¹ V/m² that passed our other checks, our DFT code's and VASP's sizes differed by over a quarter at 17 of 48 sites of Ni and 12 of 44 of Ir, against 4% of all others.", "Our tests had no ²H.", "Any hyperfine field from the 4f moments of Nd is left out.", "The remaining notes are on the crystal's structure and ground state.", "Nd is calculated as trivalent, with its 4f electrons held in the core, so their moment and levels are left out. Its PAW file is pslibrary's, regenerated with an added f projector that was set by agreement with VASP.", "The gap in r²SCAN is usually too narrow, but the 4f levels that are left out, above all Pr's and Tb's, can really lie inside a wide gap, and make the real one narrower still.", "With spin–orbit coupling a gap in r²SCAN is usually too narrow, so it needn't be nearer the real one than the gap without.", "The ground state's values with spin–orbit coupling are our DFT code's without it, plus the changes that VASP finds in r²SCAN, since our DFT code can't add it with our PAW files that hold 4f electrons in the core."], "caution": "The crystal's structure or ground state is in some doubt; see the notes after the results.", "values": {"sites": {"Nd": {"Vzz_1e21_V_per_m2": null}, "H": {"Vzz_1e21_V_per_m2": 1.22, "asymmetry": 0.27, "isotope": "2H", "quadrupole_coupling_size_MHz": 0.085, "highest_NQR_line_MHz": 0.069}}}, "structure": {"cell": {"a": 4.585, "c": 11.847}, "sites": [["Nd", "3a", 0, 0, 0], ["Ir", "3b", 0, 0, 0.5], ["H", "18h", 0.1596, 0.8404, 0.2431]], "relaxed_in": "r²SCAN", "starting_structure": "a calculated one from the Alexandria database"}, "ground_state": {"method": "r²SCAN", "program": "our DFT code", "energy_above_hull_meV_per_atom": 0, "magnetic_order_without_4f_moments": "none"}, "notes_on_the_results": {"notes": ["In 10²¹ V/m², Vzz comes out as +4.96 (asymmetry 0.00) at Nd. That isn't given as a value, since the 4f electrons are frozen as a round shell, which leaves out their own gradient.", "By Löwdin's projections, Ir's d orbitals hold 8.00 electrons, and dxy + dx²−y² − (dxz + dyz)/2 − dz² is −0.05, with z along the axis of Vzz. These counts move charge from anions to cations, so they compare only between sites with like neighbours, and to about 0.03 electron. A positive imbalance makes Vzz more positive, but uneven p orbitals, which aren't counted, often outweigh it.", "The remaining notes are on the crystal's structure and ground state.", "The ground state's band edges weren't searched for again with spin–orbit coupling, so its gap with that may be too wide."]}, "run_times": {"this_property": ["Our DFT code, r²SCAN single point with electric field gradients (8 atoms, 8×8×8 k-mesh, 800 eV cutoff): 8 s on 4 vCPUs (Intel Xeon).", "Our DFT code, r²SCAN single point (8 atoms, 8×8×8 k-mesh): 7 s on 4 vCPUs (Intel Xeon).", "Together these used 60 vCPU-seconds."]}}